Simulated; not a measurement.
{"formula": "Hf2CoNi6", "space_group": "C2/m", "property": "magnetocrystalline anisotropy and orbital moments", "method": {"name": "r²SCAN with spin–orbit coupling, in the projected form, by second variation, summed by tetrahedra", "program": "dft", "known_error": "On 20 ferromagnetic metals in our tests, given their measured structures and orders, it had the measured easy direction for 16 and the anisotropy constant within a factor of two for 10, but another order can reverse its sign. r²SCAN has no unique form for spins that can tilt. On 60 random magnets with small cells, in the DFT code but with smearing, older PAW data and coarser k-meshes, the spin–orbit part in its multicollinear form, which we trust less, differed from the projected form's by a median of 21%, and had the other sign for 6. In the projected form, second variation came within 10% of self-consistent runs for 56 of the 58 of those that had both."}, "notes": ["The anisotropy field is 2K/M, the magnetic hardness is √(K/μ₀M²), and the bound on the energy product is for a coercivity as large as that field.", "With so heavy an element, second variation can be a third off a self-consistent result.", "The anisotropy is for 0 K, and includes the dipolar energy. We haven't tested the orbital moments against measurements.", "An element's sites are numbered as they come in the structure.", "The remaining notes are on the crystal's structure and ground state.", "r²SCAN puts the magnetic metals Cr, Fe and Co too low in energy beside many of their compounds, so one that has been made can seem unstable, most of all where that element is among its competing phases.", "r²SCAN can give a metal moments that are too large, or that the real one lacks, and can choose the wrong order."], "structure": {"cell": {"a": 4.642, "b": 8.071, "c": 6.234, "beta": 105.58}, "sites": [["Hf", "4i", 0.3975, 0, 0.7282], ["Co", "2a", 0, 0, 0], ["Ni", "4e", 0.25, 0.25, 0], ["Ni", "8j", 0.1226, 0.1653, 0.3448]], "relaxed_in": "r²SCAN", "starting_structure": "a calculated one, made by putting other elements into a structure from the Materials Project or the Crystallography Open Database and relaxing it with the learned potential PET-OMat"}, "values": {"anisotropy_constant_MJ_per_m3": 0.22, "anisotropy_energy_meV_per_magnetic_atom": 0.16, "easy_axis": "[0.35 0 1]", "hard_axis": "a", "direction_is_clear_of_the_k_point_error": true, "anisotropy_field_T": 2.4, "magnetic_hardness_parameter": 2.25, "bound_on_the_energy_product_kJ_per_m3": 11, "spin_magnetisation_T": 0.24, "orbital_moments_μB": {"spins along [0.35 0 1]": {"Hf": -0.002, "Co": 0.08, "Ni1": 0.025, "Ni2": 0.011}, "spins along b": {"Hf": -0.014, "Co": 0.09, "Ni1": 0.026, "Ni2": 0.011}}}, "ground_state": {"method": "r²SCAN", "program": "dft", "energy_above_hull_meV_per_atom": 62, "magnetic_order": "ferromagnetic"}, "notes_on_the_results": {"notes": ["Spin–orbit coupling is added to the collinear state by second variation. In r²SCAN the spin moments within atomic spheres are Hf −0.08, Co 1.45, Ni1 0.41, Ni2 0.15 μB. The magnetic atoms are taken to be those of Co.", "The easiest direction is [0.35 0 1]. Spins along b cost 0.157 meV per magnetic atom more, and along a, the hardest, 0.545. The barrier between the first two is K = 0.224 MJ/m³, to within about 0.033 from the k-points and how they are summed.", "In meV per magnetic atom, the energy along b less that along [0.35 0 1] is made of +0.151 from spin–orbit coupling in second variation with smearing, +0.023 from removing the smearing and −0.017 from the dipolar fields between the atoms (without a sample's shape). Half the change in each element's spin–orbit energy is Hf +0.070, Co +0.018, Ni +0.050. That splits what two elements cause together equally between them, and would add up to the first part if second order were exact.", "Orbital moments are means over a site's atoms, projected on orthogonalised (Löwdin) atomic orbitals, in second variation, and positive where parallel to the atom's spin.", "The dipolar part is summed over the spin density of the run without spin–orbit coupling. It leaves out each atom's field on itself, taking an atom to be all the points that lie nearest to it.", "In its projected form, r²SCAN sees the spin density only along the direction that is being tested, so a tilt of the spins away from that direction has no exchange field.", "The finest k-mesh has 3,072 points. The directions' energies are summed on it by tetrahedra, which have no smearing but converge more slowly with the k-mesh. The density, the spin and orbital moments and the elements' shares have a Gaussian smearing of 0.1 eV. The PAW data and the cutoff, of 561 eV, are the defaults of the DFT code."]}, "run_times": {"this_property": ["r²SCAN single point (9 atoms, 384 k-points, spin-polarised): 73 s on 8 vCPUs (Intel Xeon).", "NumPy and SciPy, dipolar sum over the spin density: 8 s on 8 vCPUs (Intel Xeon).", "r²SCAN single point with force-theorem magnetic anisotropy, continued from the converged state (9 atoms, 384 k-points, 3,072-point k-mesh for the non-self-consistent bands, spin-polarised): 13 min on 8 vCPUs (Intel Xeon).", "Together these used 1.9 vCPU-hours."]}}